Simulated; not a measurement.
{"formula": "RbSrOs2O8", "space_group": "C2/m", "property": "magnetic ground state among collinear orders", "method": {"name": "r²SCAN", "program": "dft", "known_error": "On oxides and halides that come out as metals without a U in our tests, it told rightly whether a magnet has a net moment or is an antiferromagnet in 25 of 44, and gave moments to 32 of 38 that have no magnetic order. Its competing phases and elements may have used any of our builds. Put on one zero, their energies agreed within 0.13 meV per atom in nine of ten, but about one magnetic run in fifty ended in another state."}, "notes": ["The moments are spins alone, and a site's is that within a sphere whose radius is about 0.4 of its atom's shortest bond.", "A label such as O1 counts that element's sites, in the structure's order.", "The values with spin–orbit coupling rest on a further run, with no atom moved and the spins started along c. All the others leave it out.", "Without a U, r²SCAN can turn an insulating oxide or halide with moments into a metal.", "r²SCAN can give a metal moments that are too large, or that the real one lacks, and can choose the wrong order."], "caution": "Some of these results are doubtful; see the notes after them.", "values": {"magnetic_order": "ferromagnetic", "kind_of_order_is_decided_in_this_method": false, "net_moment_μB_per_formula_unit": 1.0, "magnetisation_T": 0.052, "site_moments_μB": {"Os": 0.13, "O1": 0.06, "O2": 0.05, "O3": 0.04}, "spin_polarisation_at_fermi_level_percent": -100, "whole_band_gap_of_the_insulating_spin_eV": 0.68, "with_spin_orbit": {"net_spin_moment_μB_per_formula_unit": 0.99}, "without_it_on_the_same_k_points": {"net_spin_moment_μB_per_formula_unit": 1.0}, "list_of_orders": [{"order": "parallel spins", "energy_meV_per_magnetic_atom": 0}, {"order": "no moments", "energy_meV_per_magnetic_atom": 51}]}, "structure": {"cell": {"a": 8.035, "b": 6.211, "c": 8.991, "beta": 92.35}, "sites": [["Rb", "2a", 0, 0, 0], ["Sr", "2c", 0, 0, 0.5], ["Os", "4i", 0.4155, 0, 0.7256], ["O", "4i", 0.3126, 0, 0.5476], ["O", "4i", 0.3379, 0, 0.9028], ["O", "8j", -0.0072, 0.2421, 0.2781]], "relaxed_in": "r²SCAN", "starting_structure": "a calculated one from the Alexandria database"}, "ground_state": {"method": "r²SCAN", "program": "dft", "energy_above_hull_meV_per_atom": 97}, "notes_on_the_results": {"notes": ["A second start reached a lower form with another magnetic state, so the kind of order isn't decided.", "By their coarse meshes of k-points, the list's energies can be several meV off.", "The polarisation is averaged over about 0.1 eV, and is negative since it favours the minority spin.", "Started from a learned potential's guess instead, DFT relaxes the crystal into another form, with space group C2/m and 18.88 Å³ per atom, which is 10 meV per atom lower, and which the energy above the hull doesn't count. That form is antiferromagnetic, with moments of up to 0.47 μB within atomic spheres.", "The magnetic order is undecided, since a rougher run with opposed spins, which are slight within the atomic spheres, ended near or below parallel spins and wasn't followed up. The values are for the lowest of the other states.", "No state is clearly lower than this one, of those found from seven collinear starts. The list's distances and energies, per Os, are from rougher runs with fewer k-points, on the structure relaxed from parallel spins. With the full k-points, and relaxed only where that promised a gain, the best other state lies 52 meV per Os higher. One rougher run, whose opposed spins are slight within the atomic spheres, ended 0.1 meV per Os above parallel spins, and isn't counted among the other states. So parallel spins may lead by less or not at all.", "It is a half-metal, with its gap in the majority spin."]}}